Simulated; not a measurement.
{"formula": "FePd2Ag", "space_group": "P4/mmm", "property": "plasma frequency and Fermi velocity", "method": {"name": "r²SCAN", "program": "The DFT code and BoltzTraP2 26.3.1", "known_error": "In our tests on 28 metals, its plasma frequencies missed the measured ones by 13% in the median and were mostly too high, most of all in the magnets Fe and FeSn, at 1.7 and 2.6 times the measured."}, "notes": ["BoltzTraP2 interpolated the bands from 315 irreducible k-points. The sums over the Fermi surface are at 300 K, without spin–orbit coupling. The plasma frequency is Drude's, unscreened. All electrons are taken to have one mean free path λ, which isn't calculated. Correlations that make electrons heavier are left out.", "These are the figures of the magnetic order that is given, and can change much with that order.", "The remaining notes are on the crystal's structure and ground state.", "r²SCAN can give a metal moments that are too large, or that the real one lacks, and can choose the wrong order."], "values": {"plasma_frequency_eV": 6.04, "rms_fermi_velocity_1e5_m_per_s": 7.44, "resistivity_times_mean_free_path_1e-16_ohm_m2": 11.9, "lowest_plasma_frequency_eV": 5.74, "highest_plasma_frequency_eV": 6.6, "resistivity_times_mean_free_path_along_best_axis_1e-16_ohm_m2": 9.87, "resistivity_times_mean_free_path_along_worst_axis_1e-16_ohm_m2": 13.3, "spin_polarisation_of_current_percent": 50}, "structure": {"cell": {"a": 2.907, "c": 7.122}, "sites": [["Fe", "1a", 0, 0, 0], ["Pd", "2h", 0.5, 0.5, 0.2223], ["Ag", "1b", 0, 0, 0.5]], "relaxed_in": "r²SCAN", "starting_structure": "a calculated one from the Alexandria database"}, "ground_state": {"method": "r²SCAN", "program": "dft", "energy_above_hull_meV_per_atom": 0, "magnetic_order": "ferromagnetic"}, "notes_on_the_results": {"notes": ["The plasma frequency is 5.74 eV in the ab plane and 6.60 along c, with a root mean square of 6.04.", "The resistivity times λ is 13.3 × 10⁻¹⁶ Ω m² in the ab plane and 9.87 along c, with a harmonic mean of 11.9.", "The mean plasma frequency is 5.23 eV for the majority spin and 3.01 eV for the minority spin, which add in squares. In these sums the two spins have 0.11 and 0.27 states per eV and atom, with root-mean-square velocities of 12.2 and 4.38 × 10⁵ m/s. With one relaxation time, the current's spin polarisation is 50%, in favour of the majority spin."]}, "run_times": {"this_property": ["r²SCAN single point with band energies, 3 runs (4 atoms, 4,096 k-points, spin-polarised): from 11 s (bands at 126 k-points) to 16 s (bands at 315 k-points) on 16 vCPUs (AMD EPYC), summing to 41 s.", "BoltzTraP2, band interpolation and Boltzmann transport, 2 runs (4 atoms, 9 bands): 23 s (126 irreducible k-points) and 23 s (315 irreducible k-points) on 4 vCPUs (AMD EPYC).", "Together these used 14 vCPU-minutes."]}}